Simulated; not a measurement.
{"formula": "BaSrSiSe4", "space_group": "P2_1/m", "property": "electric field gradients and quadrupole couplings", "method": {"name": "r²SCAN+rVV10", "program": "dft", "known_error": "In our tests on 74 crystals, 83 quadrupole couplings of various elements lay typically 10% from the measured ones, and within 25% four times in five, though small ones can be far off."}, "notes": ["The gradients are for atoms at rest. Vzz is the tensor's principal value of largest size. A coupling is the size of eQVzz/h, for the isotope's tabulated quadrupole moment Q (Stone, IAEA, INDC(NDS)-0833, 2021). A site's number counts its element's sites in the structure's order.", "The remaining notes are on the crystal's structure and ground state.", "The gap in r²SCAN+rVV10 is typically 20 to 30% too narrow, by our tests."], "caution": "Some of these results are doubtful; see the notes after them.", "values": {"sites": {"Ba": {"Vzz_1e21_V_per_m2": 4.15, "asymmetry": 0.53, "Vzz_axis": "at 55° to its shortest bond (to Se)", "isotope": "137Ba", "quadrupole_coupling_size_MHz": 23.7, "highest_NQR_line_MHz": 12.4}, "Sr": {"Vzz_1e21_V_per_m2": -3.39, "asymmetry": 0.83, "isotope": "87Sr", "quadrupole_coupling_size_MHz": 25.0, "highest_NQR_line_MHz": 3.92}, "Si": {"Vzz_1e21_V_per_m2": 0.55, "asymmetry": 0.25}, "Se1": {"Vzz_1e21_V_per_m2": 25.9, "asymmetry": 0.06}, "Se2": {"Vzz_1e21_V_per_m2": 25.1, "asymmetry": 0.18}, "Se3": {"Vzz_1e21_V_per_m2": 23.5, "asymmetry": 0.06}}}, "structure": {"cell": {"a": 6.903, "b": 6.992, "c": 8.829, "beta": 108.43}, "sites": [["Ba", "2e", 0.2241, 0.25, 0.4274], ["Sr", "2e", 0.2742, 0.25, 0.9484], ["Si", "2e", 0.7114, 0.25, 0.8029], ["Se", "2e", 0.8896, 0.25, 0.0659], ["Se", "2e", 0.9048, 0.25, 0.6362], ["Se", "4f", 0.5025, 0.0041, 0.2525]], "relaxed_in": "r²SCAN+rVV10", "starting_structure": "a calculated one from the Alexandria database"}, "ground_state": {"method": "r²SCAN+rVV10", "program": "dft", "energy_above_hull_meV_per_atom": 0, "magnetic_order": "none"}, "notes_on_the_results": {"notes": ["Where the asymmetry is near 1, Vzz's sign and axis say little."]}, "run_times": {"this_property": ["r²SCAN+rVV10 single point with electric field gradients (14 atoms, 96 k-points): 15 s on 16 vCPUs (AMD EPYC)."]}}